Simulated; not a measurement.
{"formula": "Cs4CaMn3F12", "space_group": "Im-3m", "property": "band gap", "method": {"name": "HSE06, without phonons or spin–orbit coupling", "program": "dft"}, "notes": ["Excitations within a partly filled d shell can absorb light far below this gap.", "The remaining notes are on the crystal's structure and ground state.", "r²SCAN+U can choose the wrong magnetic order, or give one to a crystal that really has none."], "structure": {"cell": {"a": 8.755}, "sites": [["Cs", "8c", 0.25, 0.25, 0.25], ["Ca", "2a", 0, 0, 0], ["Mn", "6b", 0, 0.5, 0.5], ["F", "12d", 0.25, 0, 0.5], ["F", "12e", 0.2582, 0, 0]], "relaxed_in": "r²SCAN+U (U = 1.7 eV on Mn)", "starting_structure": "a calculated one from the Alexandria database"}, "values": {"band_gap_eV": 6.01, "gap_type": null, "least_direct_gap_eV": null, "sizes_of_the_largest_moments_within_atomic_spheres_μB": {"Mn": 4.28}}, "ground_state": {"method": "r²SCAN+U", "program": "dft", "energy_above_hull_meV_per_atom": 2, "band_gap_eV": 4.99, "magnetic_order": "antiferromagnetic"}, "notes_on_the_results": {"notes": ["Whether the gap is direct is left open, since the calculated cell, of 40 atoms, is nearly 8 copies of a smaller one, whose bands it folds together."], "on_the_method": {"known_error": "We have no test on such salts of divalent manganese, and in our tests on ten ionic halides without moments, to which it gave 4 to 6 eV, HSE06 was 1.1 to 2.6 eV narrower than the measured band gap."}}, "run_times": {"this_property": ["HSE06 single point with band energies (40 atoms, 3×3×3 k-mesh, bands at 3 k-points, spin-polarised): 52 s on 32 vCPUs (Intel Xeon)."]}}